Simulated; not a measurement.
{"formula": "Cs3Tl2Cl9", "space_group": "R-3c", "property": "lattice thermal conductivity", "of": {"temperature_K": 600}, "method": {"name": "the phonons' Boltzmann equation with three-phonon, four-phonon and isotope scattering, and wave-like tunnelling between branches, on forces from r²SCAN+rVV10", "program": "The DFT code, phono3py 4.13 and FourPhonon 1.3, with our own scripts for the force constants", "known_error": "In our tests near 300 K, some in PBEsol, crystals that were too anharmonic for this method or had imaginary modes came out at 0.3 to 4 times the measured value."}, "notes": ["An element's sites are numbered in the order in which the structure lists them.", "Wavevectors q are in the reciprocal axes of the conventional cell.", "The vibrations are calculated without spin–orbit coupling, which can shift them with such heavy atoms.", "The remaining notes are on the crystal's structure and ground state.", "The gap of a halide in r²SCAN+rVV10 is typically 25 to 35% too narrow, by our tests."], "caution": "Some of these results are doubtful; see the notes after them.", "structure": {"cell": {"a": 12.75, "c": 18.102}, "sites": [["Cs", "18e", 0.3384, 0, 0.25], ["Tl", "12c", 0, 0, 0.1474], ["Cl", "18e", 0.8422, 0, 0.25], ["Cl", "36f", 0.0036, 0.1783, 0.4134]], "relaxed_in": "r²SCAN+rVV10", "starting_structure": "a measured one from the Crystallography Open Database"}, "values": {"conductivity_W_per_m_K": null}, "ground_state": {"method": "r²SCAN+rVV10", "program": "dft", "energy_above_hull_meV_per_atom": 0, "magnetic_order": "none"}, "notes_on_the_results": {"notes": ["The conductivity isn't settled, since in displacements as large as thermal motion's at 600 K the cubic forces are 37.2% of the harmonic ones, and we trust force constants of the lattice at rest only up to 30%. The fitted force constants give no imaginary phonon.", "Its phonons' widths are on average 21.0% of their frequencies, counting none as over 100%, where we trust this perturbation theory only up to 8%. Without four-phonon scattering, whose calculated rates are unsure once they are so high, the mean width would be 12.1%. The solution itself came to 0.27 W/(m K), as a mean over directions. That and the figures below may be far off, and count as no values. In our tests, crystals that were too anharmonic mostly came out at 0.4 to 0.9 times their measured conductivities, but CuI at 4 times. The force constants were fitted to the forces in 50 randomly displaced supercells, with Born charges found by perturbation theory with r²SCAN.", "By direction, the solution came to 0.27 W/(m K) in the plane of a and b, and 0.27 along c.", "The heat capacity is 1.35 MJ/(m³ K). In displacements as large as classical thermal motion's, the cubic forces are 37% of the harmonic ones. The strongest bonds set that figure, which says little of a loosely held atom. Over all the modes, most of which carry little heat, the phonons' widths are on average 21.0% of their frequencies, and would be 12.1% without four-phonon scattering. Four-phonon collisions make 25% of the scattering of those that carry the heat.", "Half of the heat is carried by phonons below 21 cm⁻¹, and nine tenths below 57, in a spectrum that reaches 278 and whose widest gap runs from 228 to 249. Half is carried by free paths of over 4.5 nm, in modes that hold 0.58% of the heat capacity. Half is carried by phonons that are faster than 1.4 km/s, and half by those that live longer than 2.8 ps. These medians follow whichever modes still carry the heat, so more scattering can raise them.", "By frequency, in steps of 20 cm⁻¹ from zero, the shares of the heat are 48, 38, 5, 2, 2 and 2%, with 4% above 120. By branch, counted from the lowest at each wavevector, the first 6 carry 22, 25, 24, 9, 3 and 1%, and the other 78 together 16%.", "These are the 8 modes with the largest shares of the heat on this mesh of 225 wavevectors, each with its number of equivalent wavevectors, its frequency, speed and lifetime, and their joint share: branch 3 at q = (1/5, 0, 0), ×6, 17 cm⁻¹, 2.7 km/s, 6.9 ps, 9.7%; branch 2 at q = (1/5, 0, 0), ×6, 9 cm⁻¹, 1.6 km/s, 13 ps, 6.0%; branch 1 at q = (1/5, 0, 0), ×6, 8 cm⁻¹, 1.3 km/s, 14 ps, 4.4%; branch 3 at q = (0, 1/5, 1/3), ×6, 21 cm⁻¹, 2.3 km/s, 3.4 ps, 3.3%; branch 3 at q = (1/5, 1/5, 0), ×6, 28 cm⁻¹, 2.5 km/s, 3.4 ps, 3.2%; branch 4 at q = (1/5, 1/5, 1/3), ×12, 31 cm⁻¹, 2.2 km/s, 2.1 ps, 2.9%; branch 3 at q = (1/5, 0, 1/3), ×6, 21 cm⁻¹, 2.3 km/s, 2.8 ps, 2.7%; branch 3 at q = (0, 0, 1/3), ×2, 16 cm⁻¹, 2.4 km/s, 5.8 ps, 2.5%. The modes nearest Γ also stand for the longer waves that the mesh misses, so their shares, and those of the lowest frequencies, depend on the mesh. The four-phonon rates are sampled at random, so the lifetime and share of a mode that is scattered mostly that way can be far off.", "It would be 17% higher without four-phonon scattering, the same with one isotope of each element, and the same by relaxation times, which treat every collision as resisting the flow. Tunnelling between modes gives 56% of it, or 0.15 W/(m K), which is left out of the shares of the heat above. Our own correction for the longest sound waves, which phono3py's mesh samples poorly, gives 7% of the conductivity. In grains of 100 nm, whose walls scatter every phonon, it is 0.26 W/(m K), or 96% as much. That includes 0.15 W/(m K) of tunnelling, which was calculated again with the walls' scattering added to the modes' widths. Of the heat in those grains, tunnelling aside, half is carried below 21 cm⁻¹ and nine tenths below 62, and the lowest three branches carry 69%. With tunnelling, the conductivity within such a grain is 0.25 W/(m K) along a, 0.25 along b and 0.27 along c. Tunnelling isn't calculated again for the mean values without four-phonon scattering and with one isotope of each element, but is held at 0.15 W/(m K).", "By the fitted force constants, the lowest optical mode at Γ is 29 cm⁻¹, moving the atoms mostly along c, with 66% of its kinetic energy on Tl, 19% on Cl and 15% on Cs; and the lowest mode of the waves that double the cell, at q = (1/2, 0, 1/2), is 24 cm⁻¹, moving the atoms mostly along c, with 47% of its kinetic energy on Tl, 29% on Cs and 24% on Cl (15% on Cl2). Under 40 cm⁻¹ the fit can be off by tens of cm⁻¹, and can hide a weak instability. A mode can be low because its atoms are heavy, so these shares needn't show which atom is held most loosely.", "At 600 K its phonons are strongly damped. Heat then also shifts their frequencies, which is left out, and can change the value by a third or more.", "A separate calculation of its harmonic spectrum, by frozen waves, found no imaginary mode at its own wavevectors."]}, "run_times": {"this_property": ["Drawing of randomly displaced supercells: 3 s on 4 vCPUs (AMD EPYC).", "r²SCAN+rVV10 single point, 54 runs: from 9 s (84 atoms, 1 k-point) to 54 s (140 atoms, 4 k-points) on 16 vCPUs (AMD EPYC), summing to 19 min.", "r²SCAN DFPT permittivity and Born charges with their ground state (28 atoms, 3×3×3 k-mesh, further k-points of its own for the field's response): 39 s on 16 vCPUs (AMD EPYC).", "phono3py and FourPhonon, phonon Boltzmann transport with three-phonon scattering and randomly sampled four-phonon processes, after a fit of force constants to given forces (28 atoms, 225 three-phonon q-points): 4.8 min on 16 vCPUs (AMD EPYC).", "Together these used 6.6 vCPU-hours."]}}